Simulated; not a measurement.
{"formula": "C18H14N2S4", "space_group": "P2_1/c", "property": "orbital make-up of the electronic states", "method": {"name": "r²SCAN+rVV10, with Löwdin's projections of the states", "program": "our DFT code", "known_error": "In our tests on 61 crystals, our DFT code and VASP agreed within 0.05 eV on a centre and 1 point on a share nine times in ten, but another choice of orbitals often changes a share by 10 to 60% of itself, and typically moves a centre by 0.1 eV, or by 0.3 for an early metal's d and 0.7 for a metal's p."}, "notes": ["Our DFT code projects the states on free atoms' orbitals, made orthogonal by Löwdin's method, and our own script averages over energy, so counts and shares are approximate.", "A shell's centre is the mean energy of the middle 80% of its filled states, over all its element's atoms, and its marks are the means around their 10% and 90% points. Its count includes its share of the bonds, so a formally empty shell has one too.", "Energies are from the valence-band top, and states are counted down to −12 eV. A shell may have gaps between its marks, so its centre is a mean and needn't be a level. Weight in a distant band can pull a mark far out, and the centre too.", "The shares of the highest filled and the lowest empty state are means over any states that are degenerate with them. Those within 0.3 eV can differ, since a flatter band nearby can outweigh that state.", "The rest of the states lies in shells that aren't named, such as most elements' outer s, or in no orbital, as between the atoms.", "The remaining notes are on the crystal's structure and ground state.", "In a crystal of molecules, the gap in r²SCAN+rVV10 was typically 35 to 45% narrower than by G₀W₀ in our tests."], "caution": "Some of these results are doubtful; see the notes after them.", "values": {"filled_shells": {"C 2p": {"electrons_per_atom": 2.7, "centre_eV": -5.8, "lower_mark_eV": -9.6, "upper_mark_eV": -1.7}, "H 1s": {"electrons_per_atom": 0.6, "centre_eV": -6.27, "lower_mark_eV": -9.6, "upper_mark_eV": -4.4}, "N 2p": {"electrons_per_atom": 3.0, "centre_eV": -6.35, "lower_mark_eV": -10.6, "upper_mark_eV": -1.1}, "S 3p": {"electrons_per_atom": 3.8, "centre_eV": -4.49, "lower_mark_eV": -8.2, "upper_mark_eV": -1.3}}, "shares_within_0.3_eV_of_the_valence_band_top_percent": {"C 2p": 95, "S 3p": 3, "the rest": 2}, "shares_within_0.3_eV_of_the_conduction_band_bottom_percent": {"C 2p": 71, "S 3p": 16, "N 2p": 7, "H 1s": 1, "the rest": 6}, "shares_of_the_highest_filled_state_percent": {"C 2p": 94, "S 3p": 4, "the rest": 2}, "shares_of_the_lowest_empty_state_percent": {"C 2p": 71, "S 3p": 16, "N 2p": 5, "H 1s": 1, "the rest": 8}}, "structure": {"cell": {"a": 8.457, "b": 12.661, "c": 7.951, "beta": 103.66}, "sites": [["C", "4e", 0.0236, 0.0532, 0.2125], ["C", "4e", 0.0561, 0.515, 0.4521], ["C", "4e", 0.1207, 0.1223, 0.472], ["C", "4e", 0.1605, 0.1655, 0.6404], ["C", "4e", 0.1849, 0.6178, 0.1322], ["C", "4e", 0.1944, 0.0506, 0.2416], ["C", "4e", 0.2455, 0.7232, 0.2131], ["C", "4e", 0.2558, 0.0945, 0.4069], ["C", "4e", 0.3257, 0.1694, 0.7026], ["H", "4e", 0.0753, 0.1918, 0.7141], ["H", "4e", 0.1658, 0.7123, 0.6534], ["H", "4e", 0.1851, 0.6157, -0.0051], ["H", "4e", 0.2524, 0.7227, 0.352], ["H", "4e", 0.2631, 0.5531, 0.194], ["H", "4e", 0.3671, 0.7389, 0.1948], ["H", "4e", 0.3911, 0.1976, 0.8277], ["N", "4e", 0.0204, 0.5953, 0.1462], ["S", "4e", 0.2579, 0.0038, 0.0633], ["S", "4e", 0.4333, 0.1206, 0.5584]], "relaxed_in": "r²SCAN+rVV10", "starting_structure": "a measured one from the Crystallography Open Database"}, "ground_state": {"method": "r²SCAN+rVV10", "program": "our DFT code", "energy_above_hull_meV_per_atom": 225, "magnetic_order": "none"}, "notes_on_the_results": {"notes": ["What a shell has below the lowest energy that is counted, as in the 2s bands of N, O and F, is left out, so its count can be short. That limit may run through a band here, so the marks and centres of N 2p may depend on it."]}, "run_times": {"this_property": ["Our DFT code, r²SCAN+rVV10 single point with density of states (76 atoms, 36 k-points, 245-point k-mesh for the density of states): 2.9 min on 16 vCPUs (Intel Xeon)."]}}